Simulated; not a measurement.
{"formula": "La4Si2O7Se3", "space_group": "I4_1/amd", "property": "point defect", "of": {"defect": "P on Si's site"}, "method": {"name": "r²SCAN supercell at one k-point, searched from several starting structures in PBEsol, corrected for its size, and set against HSE06's band edges", "program": "VASP 6.6.1, with our DFT code for the band edges and the permittivity, and pydefect 0.10.1 for the correction"}, "notes": ["Charges from +1 to −1 were calculated, in a supercell of 64 atoms whose images lie 11.4 Å apart. There, at one mean-value k-point, away from Γ, VASP relaxed eleven defect structures with PBEsol, and then, with r²SCAN, the best at each charge that the defect held. A relaxation stops, often at its first step in the second functional, once it is predicted to gain under 4 meV more in the first or 8 meV in the second, and that gain is counted. One that runs out of steps may have up to 50 meV left. The size correction (after Kumagai and Oba) uses a static permittivity of 17.6 to 18.1 by axis.", "The remaining notes are on the crystal's structure and ground state.", "The gap in r²SCAN is typically 20 to 30% too narrow, by our tests."], "caution": "Some of these results are doubtful; see the notes after them.", "structure": {"origin_choice": 2, "cell": {"a": 12.307, "c": 14.75}, "sites": [["La", "16g", 0.1719, 0.4219, 0.875], ["La", "16h", 0, 0.0094, 0.3343], ["Si", "16h", 0, 0.1266, 0.0944], ["O", "8e", 0, 0.25, 0.1376], ["O", "16h", 0, 0.0274, 0.1698], ["O", "32i", 0.1155, 0.1098, 0.0421], ["Se", "4a", 0, 0.75, 0.125], ["Se", "4b", 0, 0.25, 0.375], ["Se", "16f", 0.3529, 0, 0]], "relaxed_in": "r²SCAN", "starting_structure": "a calculated one from the Materials Project"}, "values": {"host_band_gap_eV": 3.33, "stable_charges": [1, -1], "transition_levels": [{"charges": "+1/-1", "above_valence_band_eV": 2.54, "below_conduction_band_eV": 0.79}], "formation_energy_with_fermi_level_at_valence_band_top_eV": {"+1": -0.68, "-1": 4.41}, "formation_energy_with_fermi_level_in_mid_gap_eV": 0.98, "growth_for_these_energies": {"favours_the_defect": "most", "chemical_potentials_from_elements_at_0_K_eV": {"P": 0.0, "Si": -1.55}, "in_equilibrium_with": ["elemental P", "solid La₂Se₃ (structure by analogy)", "solid La₂SiO₄Se from the Materials Project", "solid LaPO₄ from the Materials Project"]}}, "ground_state": {"method": "r²SCAN", "program": "our DFT code", "energy_above_hull_meV_per_atom": 0, "magnetic_order": "none"}, "notes_on_the_results": {"notes": ["Aligned by the mean electrostatic potential, HSE06's valence-band top lies 0.29 eV below r²SCAN's, and its conduction-band bottom 0.32 eV above r²SCAN's, whose gap is 2.73 eV with the supercell's settings. Unless it is said below, a deep level stays put while those edges move, so its depth changes by that edge's shift.", "The level (+1/−1) takes more than one electron at once (negative U), and there the charge 0 lies 0.60 eV higher with its electron self-trapped (and its self-interaction taken out).", "At a charge of +1, it has 4 O at 1.53 to 1.57 Å, where Si had 4 O at 1.64 Å. At a charge of −1, it has 3 O at 1.60 to 1.66 Å, where Si had 4 O at 1.64 Å (of which 1 O is now 3.32 Å away), and lies 1.2 Å off the site.", "Much of the conduction-band bottom lies on La, whose 4f levels r²SCAN misplaces, so the defect's levels are less sure than usual.", "These further numbers aren't settled. The distortion that traps the electron costs 0.69 eV, so that its light would peak at 2.46 eV.", "With the Fermi level at the valence-band top, the formation energy is 2.46 eV at a charge of 0. By these runs that charge is never stable.", "O₂ is taken as no richer than at 1000 K and 1 bar, and all else is at 0 K. With the Fermi level less than 0.68 eV above the valence-band top its energy is below zero, so it would form until it had pushed the Fermi level back.", "Only the nearest neighbours are listed, so longer bonds may be left out. HSE06 often makes so wide a gap too narrow, by a few tenths of an eV or, in the widest, by over 2 eV, so levels may lie further from one edge or both than is given, and one just inside the true gap may be missed. The edges' error also passes into the formation energies of charged states, and of those with a shallow or localised carrier."], "on_the_method": {"known_error": "Twenty donors' levels were 0.15 eV from measured ones on average, but the seven deeper than 0.1 eV were 0.4 off and the worst 1.4; formation energies were 0.5 eV off for Schottky and Frenkel pairs, nearly all in halides, and a like calculation of neutral oxygen vacancies was 0.8 eV off."}}, "run_times": {"this_property": ["Our DFT code, r²SCAN single point (64 atoms, 2×2×2 k-mesh): 23 s on 4 vCPUs (AMD EPYC).", "Our DFT code, HSE06 single point with band energies (64 atoms, 2×2×2 k-mesh, bands at 1 k-point): 14 min on 32 vCPUs (AMD EPYC).", "Our DFT code, r²SCAN single point with band energies (64 atoms, 16 k-points, bands at 4 k-points): 23 s on 16 vCPUs (AMD EPYC).", "Our DFT code, r²SCAN DFPT Γ-point phonons, permittivity and Born charges with their ground state (64 atoms, 16 k-points, further k-points of its own for the field's response): 5.2 min on 16 vCPUs (AMD EPYC).", "pydefect, finite-size charge corrections, 20 runs: 2 to 3 s each on 4 vCPUs (AMD EPYC), summing to 49 s.", "Its runs, timed or not, include those on the perfect crystal, and any on an element, but not those behind its hull of competing phases."]}}